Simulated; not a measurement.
{"formula": "C11H9F3N4O2", "space_group": "P-1", "property": "relaxed structure and formation energy", "method": {"name": "r²SCAN+rVV10", "program": "dft", "known_error": "On molecular and organic crystals with hydrogen in our tests, none with a Hubbard U, it put 14 formation energies 0.1 eV per atom below their measured enthalpies, and made volumes 5% too small, on average. Its competing phases and elements may have used any of our builds. Put on one zero, their energies agreed within 0.13 meV per atom in nine of ten, but about one magnetic run in fifty ended in another state."}, "notes": ["The hull is built from a list of measured and predicted phases of these elements, in the same method. Most of those were relaxed by a learned potential and then loosely by DFT, which in a few left the potential's cell as it was.", "The formation energy leaves out zero-point energy, which matters with so much hydrogen, and in our tests those of compounds rich in N–H bonds lay 0.06 to 0.19 eV per atom below their measured enthalpies.", "The cohesive energy is relative to free atoms, and not to free molecules.", "An organic compound can lie far above the hull and still keep, since its bonds change only over high barriers.", "The groups are judged by their atoms' distances, and leave out bonds to metals.", "A label such as C1 counts that element's sites, in the structure's order.", "The formation energy is relative to graphite, H₂ molecules, O₂ molecules, N₂ molecules and F₂ molecules.", "Our list of phases has no other structure of this formula, so none was compared."], "caution": "Some of these results are doubtful; see the notes after them.", "structure": {"cell": {"a": 4.839, "b": 8.542, "c": 13.46, "alpha": 93.08, "beta": 96.93, "gamma": 92.16}, "sites": [["C", "2i", 0.0512, 0.2528, 0.1142], ["C", "2i", 0.0605, 0.1821, 0.686], ["C", "2i", 0.0584, 0.2261, 0.0102], ["C", "2i", 0.06, 0.1892, 0.788], ["C", "2i", 0.1227, 0.7152, 0.1635], ["C", "2i", 0.121, 0.7289, 0.375], ["C", "2i", 0.1178, 0.7412, 0.4856], ["C", "2i", 0.2648, 0.1672, 0.1585], ["C", "2i", 0.305, 0.6362, 0.3318], ["C", "2i", 0.3105, 0.6296, 0.2281], ["C", "2i", 0.3757, 0.1502, 0.2649], ["H", "2i", 0.0854, 0.6732, 0.8487], ["H", "2i", 0.203, 0.1066, 0.6524], ["H", "2i", 0.2013, 0.1213, 0.8342], ["H", "2i", 0.2639, 0.6365, 0.0369], ["H", "2i", 0.2749, 0.2291, 0.3141], ["H", "2i", 0.3409, 0.0306, 0.2872], ["H", "2i", 0.4502, 0.5675, 0.3764], ["H", "2i", 0.4009, 0.8205, 0.7225], ["H", "2i", 0.4579, 0.9771, 0.9153], ["O", "2i", 0.3251, 0.5337, 0.7474], ["O", "2i", 0.4627, 0.4756, 0.8994], ["N", "2i", 0.1186, 0.7061, 0.0626], ["N", "2i", 0.2588, 0.1299, 0.9909], ["N", "2i", 0.3802, 0.0963, 0.0827], ["N", "2i", 0.4822, 0.4658, 0.8081], ["F", "2i", 0.1449, 0.2641, 0.4895], ["F", "2i", 0.2373, 0.8796, 0.5274], ["F", "2i", 0.2541, 0.6269, 0.5325]], "relaxed_in": "r²SCAN+rVV10", "before_relaxation": {"source": "a measured one from the Crystallography Open Database", "space_group": "P-1", "cell": {"a": 4.957, "b": 8.737, "c": 13.562, "alpha": 93.22, "beta": 97.02, "gamma": 91.05}, "sites": [["C", "2i", 0.0484, 0.2495, 0.1125], ["C", "2i", 0.0597, 0.1854, 0.6863], ["C", "2i", 0.0602, 0.2257, 0.0093], ["C", "2i", 0.0619, 0.1928, 0.7876], ["C", "2i", 0.1201, 0.7136, 0.1637], ["C", "2i", 0.1224, 0.7289, 0.3743], ["C", "2i", 0.1219, 0.741, 0.4848], ["C", "2i", 0.2558, 0.164, 0.1569], ["C", "2i", 0.3035, 0.6374, 0.3309], ["C", "2i", 0.305, 0.6304, 0.2278], ["C", "2i", 0.3584, 0.1428, 0.2633], ["H", "2i", 0.0753, 0.689, 0.8556], ["H", "2i", 0.1838, 0.1211, 0.6567], ["H", "2i", 0.1886, 0.1336, 0.8265], ["H", "2i", 0.2409, 0.6487, 0.0399], ["H", "2i", 0.2462, 0.2004, 0.3064], ["H", "2i", 0.349, 0.0337, 0.2761], ["H", "2i", 0.428, 0.5788, 0.3711], ["H", "2i", 0.4526, 0.8195, 0.7227], ["H", "2i", 0.4863, 0.9651, 0.9084], ["O", "2i", 0.3367, 0.5348, 0.7487], ["O", "2i", 0.4705, 0.476, 0.8998], ["N", "2i", 0.1152, 0.7055, 0.0629], ["N", "2i", 0.2585, 0.1314, 0.9899], ["N", "2i", 0.3748, 0.096, 0.082], ["N", "2i", 0.4896, 0.4664, 0.8091], ["F", "2i", 0.1293, 0.2679, 0.4894], ["F", "2i", 0.23, 0.8752, 0.5254], ["F", "2i", 0.2654, 0.6324, 0.531]]}}, "values": {"formation_energy_eV_per_atom": -0.302, "energy_above_hull_meV_per_atom": 373, "cohesive_energy_eV_per_atom": 4.9, "band_gap_eV": 1.71, "gap_is_direct": false, "least_direct_gap_eV": 1.79, "density_g_per_cm3": 1.73, "volume_Å3_per_atom": 9.5, "magnetic_order": "none", "covalent_groups_of_non_metals_per_formula_unit": {"C11H9F3N4O2": 1}, "dimensions_of_bonding": 0, "is_polar": false, "nearest_neighbours_Å": {"H–N": 1.02, "C–H": 1.08, "O–N": 1.23, "C–N": 1.33, "C–F": 1.34, "C–C": 1.37}, "neighbours": {"C1, C2, C4 and C9": "1 H at 1.08 Å and 2 C at 1.37 to 1.42 Å (C–C–C 105 to 122°)", "C3": "2 N at 1.33 and 1.39 Å and 1 C at 1.41 Å", "C5, C8 and C10": "1 N at 1.35 to 1.43 Å and 2 C at 1.38 to 1.48 Å", "C6": "3 C (1 at 1.37, 1 at 1.40 and 1 at 1.49 Å)", "C7": "3 F (1 at 1.34, 1 at 1.35 and 1 at 1.36 Å) and 1 C at 1.49 Å", "C11": "3 H at 1.09 Å and 1 C at 1.48 Å", "H1, H2, H3, H5, H6, H7 and H8": "1 C at 1.08 to 1.09 Å", "H4": "1 N at 1.02 Å, facing 1 O at 1.82 Å (N–H···O 132°)", "H9": "1 N at 1.02 Å, facing 1 N at 1.96 Å (N–H···N 146°)", "O1 and O2": "1 N at 1.23 to 1.24 Å", "N1": "1 H at 1.02 Å and 2 C at 1.35 and 1.39 Å (C–N–C 130°)", "N2": "1 C at 1.33 Å and 1 N at 1.35 Å (C–N–N 104°)", "N3": "1 H at 1.02 Å, 1 C at 1.35 Å and 1 N at 1.35 Å (C–N–N 113°)", "N4": "2 O at 1.23 and 1.24 Å (122° apart) and 1 C at 1.43 Å", "F1, F2 and F3": "1 C at 1.34 to 1.36 Å"}, "lowest_mixture_of_other_formulas": [{"formula": "NH4HF2", "space_group": "Pmna", "share_of_atoms": 0.414, "formation_energy_eV_per_atom": -1.183, "structure_is_from": "the Materials Project"}, {"formula": "C", "share_of_atoms": 0.319}, {"formula": "C3H3O3N3", "space_group": "C2/c", "share_of_atoms": 0.207, "formation_energy_eV_per_atom": -0.711, "structure_is_from": "the Materials Project"}, {"formula": "N2", "space_group": "P4_2/mnm", "share_of_atoms": 0.035, "formation_energy_eV_per_atom": -0.047, "structure_is_from": "the Materials Project"}, {"formula": "CO2", "space_group": "Pa-3", "share_of_atoms": 0.026, "formation_energy_eV_per_atom": -1.384, "structure_is_from": "the Materials Project"}], "energy_above_that_mixture_meV_per_atom": 373}, "measured": ["Measured at 120 K: a = 4.957 Å, b = 8.737 Å, c = 13.562 Å, α = 93.22°, β = 97.02° and γ = 91.05° (Portilla et al., Acta Crystallographica C, 2013; COD 2018809). The relaxed volume is 5.3% smaller. In the measured cell, the relaxed fractional coordinates put every atom but H within 0.11 Å of its measured place, and every H within 0.30 Å. A measured place of H is often rough, above all where it was found with X-rays, which hardly see H and put it too near the atom that it is bonded to."], "notes_on_the_results": {"notes": ["DFT reaches this structure both by itself and after a learned potential has taken the relaxation's first steps. No distortion of lower symmetry was looked for, except any that an order of spins or orbitals brings, so the crystal may be unstable against one.", "Its volume ends 5% smaller than in the measured structure from which it began. The calculation leaves out thermal and zero-point expansion.", "The strongest bonds, judged by their lengths, form separate C₁₁H₉O₂N₄F₃ groups, and the shortest contact between those is H–N at 1.96 Å. Between atoms other than H it is O–O at 2.70 Å.", "No moments survive from a start with parallel spins.", "The band gap is indirect, from the zone-boundary point k = (−0.5, 0.5, 0.5) to the zone-boundary point k = (0, 0.5, 0). The least direct gap lies at the zone-boundary point k = (−0.5, 0.5, 0.5). Here k is in the reciprocal axes of the conventional cell.", "In our tests on crystals of molecules, so narrow a gap in r²SCAN+rVV10 was typically 25 to 40% narrower than HSE06's, which may itself be too narrow."]}, "run_times": {"relaxation_and_ground_state": ["The learned potential PET-MAD, first guess at the structure, which DFT may not use (58 atoms): 47 s on 4 vCPUs (AMD EPYC).", "r²SCAN+rVV10 single point, 2 runs (58 atoms, 20 k-points, spin-polarised): 18 to 42 s each on 16 vCPUs.", "r²SCAN+rVV10 relaxation, 4 runs (58 atoms): from 11 s (20 k-points, 2 steps) to 54 s (72 k-points, 2 steps) on 16 vCPUs, summing to 2.1 min.", "r²SCAN+rVV10 single point with band energies, 2 runs (58 atoms, 20 k-points): 12 s (bands at 44 k-points) and 22 s (bands at 78 k-points) on 16 vCPUs (AMD EPYC).", "Together these used 63 vCPU-minutes."]}}